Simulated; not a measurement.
{"material": "amorphous SiO₂/largely crystalline HfO₂ with an oxide layer of 75% Nb and 25% Sc", "family": "dipole layers between amorphous silica and largely crystalline hafnia", "design": {"dopant": "Sc", "codopant": "Nb", "share": 75}, "added_cations_1e14_per_cm2": {"Nb": 5.44, "Sc": 1.81}, "method": "Learned potentials made this structure. NEP89 quenched the two films, and PET-MAD relaxed them, and then, with every mass set to 25 u, melted the middle of the stack at 5000 K, held it at 3200 K for 4.5 ps, cooled it to 1400 K in 9 ps and then to 100 K, and relaxed it. r²SCAN at 500 eV (PAW, Γ point, dipole correction) then relaxed it for up to 12 steps, towards 0.12 eV/Å. Atoms tagged 0 stayed where the potentials put them, and those tagged 2 moved as one body. The undoped stacks' and crystalline oxides' values were calculated beforehand in the DFT code, with the same PAW files. A threshold shift is the vacuum step of a blank, which is the same stack with a layer of HfO₂, less this stack's.", "check_against_measurements": "This method missed its check: for six elements, differences between mean shifts were 0.32 V off, where 0.25 was allowed and predicting no change gives 0.44. That supports a large change's direction, and not its size. The other quantities are unchecked. No measured shift was compared for Nb. Measured with Sc alone, in other stacks: −0.05 V for a whole film of its oxide, with fixed charge taken out (Adachi et al., ECS Transactions 11(4), 157, 2007).", "limits": "There is no silicon channel, gate metal or fixed charge, and the layer was put at the interface by hand. The potentials have no explicit long-range electrostatics. PET-MAD's energies favour large dipoles more than r²SCAN's do, so it probably exaggerates differences between layers. The slab's free faces can set its gap. The melt's height is fixed by an assumed volume for each oxide, which the added thickness mostly repeats.", "note": "This is one small glass. Its step scatters from glass to glass by 0.6 to 1.2 V, depending on the layer, so only the mean of many is a prediction. A state's shares are as the DFT code divides it among the atoms, and another division would give other shares.", "zero_of_the_shifts": "The blank only adds HfO₂ to HfO₂, which should shift nothing, yet its vacuum step lies 0.26 ± 0.05 V from that of the stack with no layer, for an unknown cause. So the zero of these shifts is unsure by about that much, and those from the blank were mostly more negative than the measured ones. This layer's mean shift is negative from the blank and positive from the stack with no layer, so the calculation doesn't show which way it moves a threshold.", "threshold_shift_of_all_cells_V": {"mean": -0.205, "standard_error": 0.066, "cells": 126, "mean_from_the_stack_with_no_layer": 0.056}, "r2SCAN": {"vacuum_step_hafnia_less_silica_eV": -1.66, "slab_gap_eV": 2.993, "highest_filled_state_shares": {"O": 0.95, "Si": 0.0, "Hf": 0.04, "Nb": 0.0, "Sc": 0.0}, "lowest_empty_state_shares": {"O": 0.31, "Si": 0.0, "Hf": 0.04, "Nb": 0.63, "Sc": 0.01}, "threshold_shift_V": -0.181, "largest_force_left_eV_per_angstrom": 0.071, "dopants": {"Nb": {"effective_coordination_number": 4.98, "oxygen_bond_angstrom": 1.942, "share_of_its_oxygens_on_Si": 0.15, "share_of_its_oxygens_on_Hf": 0.62}, "Sc": {"effective_coordination_number": 4.52, "oxygen_bond_angstrom": 2.048, "share_of_its_oxygens_on_Si": 0.4, "share_of_its_oxygens_on_Hf": 0.3}}, "Si_O_Si_bridges": 42, "oxygens_on_one_Si": 12, "O_O_bonds": 0}, "structure_from_the_learned_potentials": {"cell_angstrom": [10.5, 10.5, 30.0], "elements": "O Si O Si O O Si Si O Si O Si O O O O Si O O O O Si Si O O O Si O O O O O Si O O O O Si O O O O Si O O Si Si Si O O O Si O O Si O O O O O O Si Si O O O O O Si Si Si Si O Hf O O Hf O O O Hf Hf O O O Hf O Hf O Hf O O Hf O O O O Hf O O O O O Hf Hf O O Hf Hf O O Hf Hf O Hf O O Hf O O O O O O O O Hf O Hf O Hf O O O O O O Hf O O O Hf Hf Hf Nb O O O O Sc Nb O O O O O O O Nb Sc O O O Nb O O Nb Nb O O", "tags": "00111000011111000101011110011001010101110110101111110011011000000000001111222222211212111121222212111111212122222222212111122221112212121111211111111111111111111111111111", "positions_angstrom": [[10.264, 2.8, 5.59], [2.263, 7.018, 7.134], [3.007, 3.986, 13.006], [7.933, 1.886, 10.996], [4.05, 7.884, 10.892], [3.798, 2.827, 8.379], [10.419, 5.594, 7.63], [8.931, 3.667, 6.099], [3.517, 6.931, 6.131], [5.241, 8.522, 11.783], [4.293, 1.14, 10.252], [3.742, 2.636, 9.954], [7.455, 5.193, 12.577], [5.912, 9.738, 10.98], [2.628, 7.058, 8.715], [5.298, 7.05, 7.955], [6.586, 6.3, 8.547], [10.372, 0.075, 13.694], [7.691, 7.498, 8.612], [8.743, 6.693, 10.833], [1.378, 5.684, 6.951], [10.257, 0.861, 12.303], [3.89, 9.737, 14.418], [9.063, 2.661, 10.106], [0.715, 0.222, 11.152], [4.754, 1.205, 6.438], [3.985, 2.627, 6.775], [6.904, 1.403, 9.87], [0.144, 2.444, 12.566], [5.816, 10.239, 8.408], [1.142, 0.468, 6.22], [2.726, 0.339, 14.036], [9.658, 3.0, 8.66], [1.108, 2.891, 14.889], [2.437, 2.69, 6.226], [0.249, 5.014, 13.542], [10.167, 6.987, 8.406], [7.271, 6.249, 11.398], [4.477, 3.862, 10.78], [4.856, 10.425, 15.547], [7.506, 3.908, 5.312], [1.48, 8.259, 10.69], [5.69, 0.372, 9.883], [3.308, 9.922, 7.53], [9.591, 6.125, 15.604], [5.055, 7.336, 6.368], [0.593, 9.494, 10.108], [9.059, 7.538, 9.478], [6.454, 5.75, 10.065], [7.06, 2.592, 12.138], [9.551, 8.996, 9.948], [3.004, 4.301, 11.439], [1.452, 8.335, 6.626], [1.031, 9.946, 8.627], [2.679, 7.235, 10.323], [2.275, 3.045, 10.592], [5.306, 8.948, 6.144], [2.504, 5.786, 11.043], [6.41, 7.46, 12.055], [5.923, 6.235, 5.502], [10.247, 4.506, 8.812], [1.723, 9.815, 7.205], [6.281, 4.722, 6.074], [6.855, 5.044, 7.563], [4.933, 3.802, 6.146], [8.547, 2.899, 7.482], [9.44, 5.187, 6.409], [0.447, 2.175, 8.075], [0.943, 2.064, 6.505], [4.836, 10.209, 7.103], [10.436, 3.446, 13.838], [0.332, 6.277, 14.596], [0.272, 3.623, 17.383], [0.585, 8.825, 18.714], [0.623, 6.405, 24.624], [0.618, 8.847, 24.686], [9.372, 2.459, 24.263], [2.369, 6.454, 22.665], [4.118, 6.404, 24.622], [2.37, 1.206, 22.681], [2.369, 7.7, 24.254], [4.358, 4.044, 19.415], [0.627, 2.572, 20.748], [9.369, 9.179, 22.872], [2.38, 4.707, 19.235], [5.872, 2.459, 24.263], [0.652, 0.537, 16.404], [5.688, 1.164, 20.399], [5.175, 2.442, 14.628], [2.334, 6.493, 20.491], [5.866, 6.458, 22.665], [8.922, 3.286, 14.396], [0.622, 5.041, 23.147], [2.37, 3.924, 22.866], [7.621, 8.847, 24.688], [0.62, 3.603, 24.682], [9.668, 10.304, 19.089], [9.37, 7.702, 24.256], [7.792, 7.936, 20.849], [4.099, 10.447, 20.977], [9.133, 7.816, 18.634], [7.65, 4.433, 17.506], [9.117, 2.7, 19.228], [9.326, 6.532, 20.575], [4.12, 10.293, 23.164], [0.615, 7.74, 20.468], [9.373, 6.454, 22.669], [0.978, 9.476, 14.862], [7.621, 10.295, 23.166], [5.872, 3.929, 22.868], [7.621, 1.161, 24.64], [2.37, 2.456, 24.264], [0.62, 10.293, 23.164], [9.374, 3.925, 22.864], [7.623, 5.041, 23.145], [0.623, 1.16, 24.64], [4.118, 8.845, 24.684], [9.537, 1.186, 20.596], [4.121, 1.159, 24.639], [6.319, 3.049, 19.871], [3.96, 2.442, 20.546], [7.671, 0.14, 21.069], [7.193, 0.824, 18.898], [5.871, 9.183, 22.876], [7.624, 3.604, 24.678], [5.871, 1.21, 22.681], [5.869, 7.701, 24.254], [5.592, 5.646, 18.976], [7.85, 9.302, 19.383], [6.955, 6.889, 16.923], [4.12, 5.04, 23.147], [2.369, 9.179, 22.873], [7.604, 5.451, 20.998], [9.371, 1.206, 22.683], [4.166, 5.288, 21.044], [7.618, 6.406, 24.618], [2.164, 10.034, 19.129], [2.32, 1.134, 20.479], [0.595, 5.216, 21.017], [1.832, 2.171, 18.674], [4.119, 3.602, 24.68], [7.118, 3.698, 13.749], [4.081, 9.273, 18.989], [5.935, 6.824, 20.574], [7.413, 2.728, 18.312], [4.008, 8.538, 17.202], [9.812, 5.337, 18.955], [4.015, 5.891, 16.742], [0.909, 8.486, 16.726], [3.068, 2.446, 14.144], [5.16, 1.65, 16.329], [4.737, 0.666, 18.509], [5.196, 3.383, 17.578], [7.014, 1.855, 16.584], [6.158, 4.842, 15.145], [6.003, 8.6, 19.248], [4.718, 9.126, 13.197], [2.11, 7.237, 18.509], [2.71, 7.267, 16.65], [8.824, 6.155, 17.301], [3.179, 2.184, 16.235], [8.745, 0.719, 11.761], [1.712, 6.118, 15.481], [5.879, 5.433, 16.849], [2.883, 8.561, 14.973], [0.639, 0.085, 21.119], [1.338, 2.16, 16.78], [0.576, 3.885, 19.313], [0.362, 7.788, 14.008], [3.952, 7.734, 20.445]]}, "structure_after_r2SCAN": {"cell_angstrom": [10.5, 10.5, 30.0], "elements": "O Si O Si O O Si Si O Si O Si O O O O Si O O O O Si Si O O O Si O O O O O Si O O O O Si O O O O Si O O Si Si Si O O O Si O O Si O O O O O O Si Si O O O O O Si Si Si Si O Hf O O Hf O O O Hf Hf O O O Hf O Hf O Hf O O Hf O O O O Hf O O O O O Hf Hf O O Hf Hf O O Hf Hf O Hf O O Hf O O O O O O O O Hf O Hf O Hf O O O O O O Hf O O O Hf Hf Hf Nb O O O O Sc Nb O O O O O O O Nb Sc O O O Nb O O Nb Nb O O", "tags": "00111000011111000101011110011001010101110110101111110011011000000000001111222222211212111121222212111111212122222222212111122221112212121111211111111111111111111111111111", "positions_angstrom": [[10.264, 2.8, 5.59], [2.263, 7.018, 7.134], [3.094, 3.967, 13.014], [8.043, 1.83, 11.006], [4.04, 7.822, 10.91], [3.798, 2.827, 8.379], [10.419, 5.594, 7.63], [8.931, 3.667, 6.099], [3.517, 6.931, 6.131], [5.244, 8.457, 11.776], [4.483, 1.224, 10.288], [3.837, 2.666, 9.954], [7.504, 5.184, 12.583], [5.898, 9.673, 10.975], [2.628, 7.058, 8.715], [5.298, 7.05, 7.955], [6.586, 6.3, 8.547], [10.501, -0.041, 13.736], [7.691, 7.498, 8.612], [8.765, 6.697, 10.83], [1.378, 5.684, 6.951], [10.396, 0.785, 12.368], [3.947, 9.633, 14.441], [9.141, 2.652, 10.135], [0.78, 0.166, 11.16], [4.754, 1.205, 6.438], [3.985, 2.627, 6.775], [7.134, 1.184, 9.868], [0.417, 2.331, 12.635], [5.816, 10.239, 8.408], [1.142, 0.468, 6.22], [2.767, 0.201, 14.042], [9.658, 3.0, 8.66], [1.16, 2.813, 14.964], [2.437, 2.69, 6.226], [0.352, 4.917, 13.552], [10.167, 6.987, 8.406], [7.305, 6.23, 11.387], [4.518, 3.948, 10.738], [4.924, 10.356, 15.541], [7.506, 3.908, 5.312], [1.462, 8.211, 10.683], [5.79, 0.334, 9.892], [3.308, 9.922, 7.53], [9.729, 5.913, 15.674], [5.055, 7.336, 6.368], [0.604, 9.463, 10.097], [9.062, 7.543, 9.469], [6.489, 5.729, 10.06], [7.067, 2.573, 12.031], [9.552, 9.002, 9.945], [3.045, 4.291, 11.444], [1.452, 8.335, 6.626], [1.031, 9.946, 8.627], [2.665, 7.194, 10.322], [2.371, 2.983, 10.643], [5.306, 8.948, 6.144], [2.473, 5.747, 11.04], [6.417, 7.406, 12.059], [5.923, 6.235, 5.502], [10.247, 4.506, 8.812], [1.723, 9.815, 7.205], [6.281, 4.722, 6.074], [6.855, 5.044, 7.563], [4.933, 3.802, 6.146], [8.547, 2.899, 7.482], [9.44, 5.187, 6.409], [0.447, 2.175, 8.075], [0.943, 2.064, 6.505], [4.836, 10.209, 7.103], [10.541, 3.354, 13.862], [0.442, 6.145, 14.645], [0.413, 3.404, 17.466], [0.668, 8.529, 18.795], [0.71, 6.093, 24.701], [0.705, 8.534, 24.763], [9.46, 2.146, 24.34], [2.456, 6.142, 22.742], [4.206, 6.091, 24.699], [2.457, 0.894, 22.758], [2.456, 7.388, 24.331], [4.439, 3.696, 19.495], [0.733, 2.246, 20.759], [9.457, 8.867, 22.949], [2.472, 4.443, 19.305], [5.959, 2.146, 24.34], [0.83, 0.399, 16.442], [5.768, 0.857, 20.498], [5.268, 2.304, 14.333], [2.43, 6.197, 20.567], [5.954, 6.146, 22.742], [8.991, 3.16, 14.277], [0.709, 4.729, 23.224], [2.457, 3.612, 22.943], [7.708, 8.534, 24.764], [0.708, 3.291, 24.759], [9.741, 9.989, 19.162], [9.457, 7.39, 24.333], [7.883, 7.644, 20.916], [4.17, 10.121, 21.13], [9.227, 7.494, 18.712], [7.742, 4.147, 17.605], [9.195, 2.369, 19.262], [9.406, 6.244, 20.654], [4.207, 9.981, 23.24], [0.711, 7.41, 20.541], [9.46, 6.142, 22.746], [1.07, 9.336, 14.924], [7.709, 9.982, 23.243], [5.959, 3.617, 22.945], [7.709, 0.849, 24.717], [2.458, 2.144, 24.341], [0.707, 9.981, 23.241], [9.461, 3.612, 22.941], [7.711, 4.728, 23.222], [0.711, 0.847, 24.717], [4.206, 8.533, 24.761], [9.632, 0.868, 20.656], [4.209, 0.847, 24.716], [6.388, 2.724, 19.899], [4.052, 2.161, 20.705], [7.742, -0.156, 21.102], [7.258, 0.503, 18.859], [5.959, 8.871, 22.953], [7.711, 3.291, 24.755], [5.958, 0.898, 22.758], [5.957, 7.389, 24.331], [5.662, 5.316, 19.033], [7.904, 8.984, 19.42], [7.089, 6.617, 16.991], [4.207, 4.728, 23.224], [2.456, 8.867, 22.95], [7.693, 5.144, 21.065], [9.458, 0.893, 22.76], [4.277, 4.959, 21.107], [7.706, 6.094, 24.695], [2.236, 9.72, 19.232], [2.456, 0.818, 20.544], [0.693, 4.887, 21.095], [2.07, 1.919, 18.696], [4.207, 3.29, 24.757], [7.189, 3.633, 13.664], [4.155, 8.942, 19.11], [6.023, 6.494, 20.648], [7.486, 2.396, 18.341], [4.116, 8.371, 17.242], [9.892, 5.028, 19.056], [4.143, 5.722, 16.786], [1.025, 8.306, 16.802], [2.984, 2.33, 14.01], [5.303, 1.658, 16.045], [4.757, 0.323, 18.833], [5.273, 3.083, 17.599], [7.121, 1.68, 16.514], [6.273, 4.524, 15.261], [6.077, 8.218, 19.31], [4.76, 9.039, 13.209], [2.251, 6.993, 18.575], [2.83, 7.104, 16.702], [8.944, 5.835, 17.372], [3.32, 2.123, 16.095], [8.859, 0.766, 11.9], [1.843, 5.985, 15.492], [5.98, 5.193, 16.949], [2.977, 8.44, 15.025], [0.733, -0.211, 21.192], [1.534, 2.008, 16.83], [0.682, 3.61, 19.399], [0.428, 7.662, 14.08], [4.043, 7.418, 20.58]]}, "run_times": ["melt and quench of 2 cells with the learned potential PET-MAD, 64 runs (170 atoms): 2,147 to 6,907 s each on 4 vCPUs (AMD EPYC, Intel Xeon).", "r²SCAN relaxation, 126 runs (170 atoms): 148 to 974 s each on 16 vCPUs (AMD EPYC, Intel Xeon).", "HSE06 single point, 4 runs (170 atoms): 543 to 800 s each on 16 vCPUs (AMD EPYC, Intel Xeon)."]}